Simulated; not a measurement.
{"series": "P*, on the clean faces of conductors", "what_changes": "the face", "about": "These values are gathered from the members' own records, and the series may have further members that aren't given here. A pair of members is compared in the methods that have both. The methods disagree on it if two put it in opposite orders, each by more than any stated margin, and it's otherwise too close to tell if one is within that margin. Signs are counted likewise. A percentage is null where the mean size is within the margin. Agreement between methods doesn't show that they're right.", "quantities": [{"quantity": "the energy of PH3(g) → P* + 1.5 H2(g), in eV", "methods_and_checks": ["Plane-wave PAW DFT. rev-vdW-DF2 made the structures and vibrations, from starts that learned potentials proposed, and r²SCAN+rVV10, optB88-vdW and RPBE are single points on those structures. optB88-vdW is close kin to rev-vdW-DF2, so their agreement shows little, and RPBE has no dispersion, so it binds large fragments too weakly. A star marks what is adsorbed. Each fragment is alone in its cell on a clean face, where a film that grows is crowded and rough. Energies are electronic, with no zero-point energy unless they say so. Against 9 binding energies of H, O and small molecules on Ru, Rh and Ir, derived from measurements, the mean absolute error was 0.33 eV (29% of the mean size) in rev-vdW-DF2, 0.49 (43%) in r²SCAN+rVV10, 0.33 (29%) in optB88-vdW and 0.29 (25%) in RPBE. In rev-vdW-DF2, all of them were too strong. RPBE's error is mostly that of NH₃ and two alkanes, which it binds too weakly or not at all. In rev-vdW-DF2, 7 differences between them of over 0.2 eV (0.61 on average) were 25% off, and 100% had the right sign. So rev-vdW-DF2 missed our pass mark (0.2 eV and 25%, with differences under 50% off and 85% right in sign). Trends between faces are barely tested. No measured case had a halogen, a precursor or a large ligand, or was on Mo or a compound. No measured case had B, Si, P, a bare cluster or a C–C scission, and the error in an energy of formation grows with each atom."], "members": [{"member": "Al₃Sc(111)", "rev-vdW-DF2": -1.27, "r²SCAN+rVV10": -1.46, "optB88-vdW": -1.31, "RPBE": -0.92}, {"member": "Al₃Ta(110)", "rev-vdW-DF2": -0.92, "r²SCAN+rVV10": -0.85, "optB88-vdW": -0.94, "RPBE": -0.61}, {"member": "Al₃Ti(110)", "rev-vdW-DF2": -0.99, "r²SCAN+rVV10": -0.92, "optB88-vdW": -1.01, "RPBE": -0.62}, {"member": "C54-TiSi₂(111)", "rev-vdW-DF2": -0.83, "r²SCAN+rVV10": -0.77, "optB88-vdW": -0.76, "RPBE": -0.46}, {"member": "Co(0001)", "rev-vdW-DF2": -1.53, "r²SCAN+rVV10": -1.22, "optB88-vdW": -1.47, "RPBE": -0.98}, {"member": "CoAl(110)", "rev-vdW-DF2": -1.59, "r²SCAN+rVV10": -1.69, "optB88-vdW": -1.51, "RPBE": -1.21}, {"member": "CoSi₂(110)", "rev-vdW-DF2": -1.08, "r²SCAN+rVV10": -1.25, "optB88-vdW": -1.03, "RPBE": -0.84}, {"member": "CoSi₂(111)", "rev-vdW-DF2": -0.62, "r²SCAN+rVV10": -0.6, "optB88-vdW": -0.59, "RPBE": -0.34}, {"member": "CsCl-type RuSi(110)", "rev-vdW-DF2": -0.83, "r²SCAN+rVV10": -0.8, "optB88-vdW": -0.76, "RPBE": -0.37}, {"member": "Cu(111)", "rev-vdW-DF2": -0.48, "r²SCAN+rVV10": -0.63, "optB88-vdW": -0.44, "RPBE": -0.06}, {"member": "Ir(111)", "rev-vdW-DF2": -2.37, "r²SCAN+rVV10": -2.56, "optB88-vdW": -2.27, "RPBE": -1.91}, {"member": "Ir(211)", "rev-vdW-DF2": -2.8, "r²SCAN+rVV10": -3.07, "optB88-vdW": -2.61, "RPBE": -2.3}, {"member": "IrAl(110)", "rev-vdW-DF2": -1.35, "r²SCAN+rVV10": -1.45, "optB88-vdW": -1.25, "RPBE": -1.02}, {"member": "IrSi(011)", "rev-vdW-DF2": -0.79, "r²SCAN+rVV10": -1.0, "optB88-vdW": -0.62, "RPBE": -0.48}, {"member": "MnP-type RhSi(011)", "rev-vdW-DF2": -0.87, "r²SCAN+rVV10": -0.96, "optB88-vdW": -0.78, "RPBE": -0.57}, {"member": "Mo(110)", "rev-vdW-DF2": -2.44, "r²SCAN+rVV10": -2.59, "optB88-vdW": -2.38, "RPBE": -2.07}, {"member": "Mo(321)", "rev-vdW-DF2": -2.69, "r²SCAN+rVV10": -2.86, "optB88-vdW": -2.58, "RPBE": -2.27}, {"member": "Mo₃Si(110)", "rev-vdW-DF2": -1.32, "r²SCAN+rVV10": -1.3, "optB88-vdW": -1.25, "RPBE": -0.97}, {"member": "Mo₅Si₃(110)", "rev-vdW-DF2": -1.35, "r²SCAN+rVV10": -1.36, "optB88-vdW": -1.3, "RPBE": -0.95}, {"member": "NbSi₂(10-12)", "rev-vdW-DF2": -1.44, "r²SCAN+rVV10": -1.45, "optB88-vdW": -1.4, "RPBE": -1.12}, {"member": "NiAl(100)", "rev-vdW-DF2": -2.01, "r²SCAN+rVV10": -2.14, "optB88-vdW": -2.0, "RPBE": -1.74}, {"member": "NiAl(110)", "rev-vdW-DF2": -1.07, "r²SCAN+rVV10": -1.17, "optB88-vdW": -1.02, "RPBE": -0.68}, {"member": "NiSi(010)", "rev-vdW-DF2": -1.43, "r²SCAN+rVV10": -1.58, "optB88-vdW": -1.38, "RPBE": -1.07}, {"member": "NiSi(111)", "rev-vdW-DF2": -1.22, "r²SCAN+rVV10": -1.31, "optB88-vdW": -1.15, "RPBE": -0.87}, {"member": "Ni₂Al₃(10-11)", "rev-vdW-DF2": -2.06, "r²SCAN+rVV10": -2.25, "optB88-vdW": -2.07, "RPBE": -1.81}, {"member": "Pt(111)", "rev-vdW-DF2": -2.35, "r²SCAN+rVV10": -2.55, "optB88-vdW": -2.27, "RPBE": -1.87}, {"member": "PtSi(011)", "rev-vdW-DF2": -0.23, "r²SCAN+rVV10": -0.16, "optB88-vdW": -0.19, "RPBE": 0.16}, {"member": "Rh(100)", "rev-vdW-DF2": -2.98, "r²SCAN+rVV10": -3.22, "optB88-vdW": -2.86, "RPBE": -2.5}, {"member": "Rh(111)", "rev-vdW-DF2": -2.26, "r²SCAN+rVV10": -2.42, "optB88-vdW": -2.18, "RPBE": -1.78}, {"member": "Rh(211)", "rev-vdW-DF2": -2.93, "r²SCAN+rVV10": -3.16, "optB88-vdW": -2.78, "RPBE": -2.42}, {"member": "RhAl(110)", "rev-vdW-DF2": -0.88, "r²SCAN+rVV10": -0.96, "optB88-vdW": -0.85, "RPBE": -0.51}, {"member": "Ru(0001)", "rev-vdW-DF2": -2.26, "r²SCAN+rVV10": -2.41, "optB88-vdW": -2.18, "RPBE": -1.78}, {"member": "Ru(10-15)", "rev-vdW-DF2": -2.98, "r²SCAN+rVV10": -3.17, "optB88-vdW": -2.83, "RPBE": -2.5}, {"member": "RuAl(100)", "rev-vdW-DF2": -1.32, "r²SCAN+rVV10": -1.3, "optB88-vdW": -1.29, "RPBE": -1.11}, {"member": "RuAl(110)", "rev-vdW-DF2": -2.03, "r²SCAN+rVV10": -2.21, "optB88-vdW": -1.94, "RPBE": -1.62}, {"member": "TaSi₂(10-12)", "rev-vdW-DF2": -1.41, "r²SCAN+rVV10": -1.43, "optB88-vdW": -1.37, "RPBE": -1.08}, {"member": "hexagonal MoSi₂(10-11)", "rev-vdW-DF2": -1.3, "r²SCAN+rVV10": -1.35, "optB88-vdW": -1.18, "RPBE": -0.94}, {"member": "tetragonal MoSi₂(110)", "rev-vdW-DF2": -1.73, "r²SCAN+rVV10": -1.82, "optB88-vdW": -1.68, "RPBE": -1.38}, {"member": "tetragonal MoSi₂(112)", "note": "It moves distant atoms of the slab by up to 0.44 Å, so its energy may include a change of the face itself.", "rev-vdW-DF2": -1.13, "r²SCAN+rVV10": -1.16, "optB88-vdW": -1.1, "RPBE": -0.8}, {"member": "tetragonal WSi₂(112)", "note": "It moves distant atoms of the slab by up to 0.41 Å, so its energy may include a change of the face itself.", "rev-vdW-DF2": -1.14, "r²SCAN+rVV10": -1.19, "optB88-vdW": -1.1, "RPBE": -0.8}, {"member": "β-Mo₂N(001)", "rev-vdW-DF2": -2.51, "r²SCAN+rVV10": -2.6, "optB88-vdW": -2.43, "RPBE": -2.02}, {"member": "γ-TiAl(110)", "rev-vdW-DF2": -1.51, "r²SCAN+rVV10": -1.53, "optB88-vdW": -1.49, "RPBE": -1.12}, {"member": "δ-Ni₂Si(100)", "note": "It moves an atom of the slab by 0.76 Å, so it doesn't simply lie on the face as that was cut.", "rev-vdW-DF2": -1.37, "r²SCAN+rVV10": -1.37, "optB88-vdW": -1.28, "RPBE": -1.14}, {"member": "η₂-CuAl(001)", "rev-vdW-DF2": -1.37, "r²SCAN+rVV10": -1.37, "optB88-vdW": -1.37, "RPBE": -1.05}, {"member": "θ-CuAl₂(001)", "rev-vdW-DF2": -1.46, "r²SCAN+rVV10": -1.51, "optB88-vdW": -1.52, "RPBE": -1.28}, {"member": "θ-CuAl₂(101)", "rev-vdW-DF2": -0.8, "r²SCAN+rVV10": -0.78, "optB88-vdW": -0.75, "RPBE": -0.47}], "agreement": {"margin": 0.05, "all methods but RPBE": {"on_each_member's_sign": {"agree": 46, "disagree": 0}, "on_each_pair's_order": {"agree": 916, "disagree": 29, "too_close_to_tell": 90}}, "all methods": {"on_each_member's_sign": {"agree": 45, "disagree": 1}, "on_each_pair's_order": {"agree": 898, "disagree": 39, "too_close_to_tell": 98}}, "r²SCAN+rVV10 against rev-vdW-DF2": {"on_each_member's_sign": {"agree": 46, "disagree": 0}, "on_each_pair's_order": {"agree": 928, "disagree": 19, "too_close_to_tell": 88}, "mean_difference": -0.0785, "mean_absolute_difference_as_percent_of_the_mean_size": 7.0, "mean_absolute_difference_in_changes_between_members_as_percent_of_their_mean_size": 15.3}, "optB88-vdW against rev-vdW-DF2": {"on_each_member's_sign": {"agree": 46, "disagree": 0}, "on_each_pair's_order": {"agree": 960, "disagree": 1, "too_close_to_tell": 74}, "mean_difference": 0.0604, "mean_absolute_difference_as_percent_of_the_mean_size": 4.3, "mean_absolute_difference_in_changes_between_members_as_percent_of_their_mean_size": 7.2}, "RPBE against rev-vdW-DF2": {"on_each_member's_sign": {"agree": 45, "disagree": 1}, "on_each_pair's_order": {"agree": 940, "disagree": 9, "too_close_to_tell": 86}, "mean_difference": 0.371, "mean_absolute_difference_as_percent_of_the_mean_size": 23.9, "mean_absolute_difference_in_changes_between_members_as_percent_of_their_mean_size": 12.1}}}]}